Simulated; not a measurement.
{"formula": "SrZr0.125Sn0.875O3", "space_group": "I4/mcm", "property": "random alloy", "of": {"alloy": "SrZr1-xSnxO3", "x": 0.875}, "method": {"name": "r²SCAN on a special quasirandom cell of 120 atoms, at 0 K and without the entropy of mixing; the gap is HSE06's without spin–orbit coupling, self-consistent on one k-point, plus what a dense mesh adds in the end members, and with degenerate band edges averaged", "program": "The DFT code, and icet 4.0 for the arrangement", "known_error": "In our tests on 31 oxides and halides of Zn, Cd, Ga, In, Ge, Sn or Sb, HSE06's gap was nearly always narrower than the measured one, by 0.55 eV on average."}, "notes": ["In our tests two codes' mixing energies differed by up to 1.3 meV per atom, which here would be 0.06 eV in the interaction parameter.", "The cell holds only 3 Zr atoms, so it is a rough stand-in for a random alloy.", "The distances are means over each shared site's 6 nearest atoms in the structure that is given, and leave out any bond that the cell has formed since.", "Coordinates of k are in the reciprocal axes of the conventional cell."], "caution": "Some of these results are doubtful; see the notes after them.", "values": {"band_gap_eV": 3.91, "band_gap_with_spin_orbit_eV": 3.91, "gap_type": "indirect", "valence_top_at": "zone-boundary point k = (0.5, 0.5, 0)", "conduction_bottom_at": "Γ", "least_direct_gap_eV": 4.09, "bowing_at_this_x_eV": null, "end_members_gaps_in_this_structure_eV": {"SrZrO3": 5.22, "SrSnO3": 3.49}, "mixing_energy_meV_per_atom": -9.3, "interaction_parameter_eV_per_shared_site": -0.425, "formation_energy_eV_per_atom": -2.623, "density_g_per_cm3": 6.24, "volume_Å3_per_atom": 13.34, "volume_above_vegards_law_percent": 0.1, "mean_lengths_of_the_given_structures_bonds_Å": {"Zr–O": 2.08, "Sn–O": 2.06}}, "structure": {"cell": {"a": 5.739, "c": 8.102}, "sites": [["Sr", "4b", 0, 0.5, 0.25], [{"Zr": 0.125, "Sn": 0.875}, "4c", 0, 0, 0], ["O", "4a", 0, 0, 0.25], ["O", "8h", 0.2416, 0.7416, 0]], "relaxed_in": "r²SCAN", "starting_structure": "one between the relaxed SrZrO3 and SrSnO3, both begun in the structure of SrZrO3, which is a calculated one from the Materials Project"}, "ground_state": {"method": "r²SCAN", "program": "dft", "energy_above_hull_meV_per_atom": 2}, "notes_on_the_results": {"notes": ["The cell didn't keep the structure that is given, since the atoms of one kind of site moved 0.38 Å together and its atoms lie 0.29 Å (rms) from their sites, so its values are those of a distorted form.", "The gap lies 0.2 eV above the line between the end members', which may come from a distortion that they weren't free to make, or from so small a cell's lack of the clusters that would narrow it.", "The bowing has no value, since the cell left the end members' symmetry. Taken as they stand, the gaps would give −1.88 eV.", "By a learned potential, SrZrO3 would distort in this structure and gain 6 meV per atom. Its energy and volume leave that out, while the alloy's cell was free to distort, so the mixing energy may be too low, and the departure from Vegard's law may be the distortion's.", "By a learned potential, SrSnO3 would distort in this structure and gain 4 meV per atom. Its energy and volume leave that out, while the alloy's cell was free to distort, so the mixing energy may be too low, and the departure from Vegard's law may be the distortion's.", "Among measured and predicted phases the hull is of SrSnO3 (Pnma) and Sr2ZrSnO6 (P2_1/c), and lies 11 meV per atom below the end members in this structure, from which the mixing energy is taken.", "The structure is the supercell's average, in SrZrO3's symmetry, and the atoms lie up to 0.45 Å from its sites. A learned potential took the relaxation's first steps, and DFT finished it.", "The formation energy is relative to fcc Sr (ferromagnetic in r²SCAN, unlike the real metal; the moments lower that metal by about 8 meV per Sr atom), grey Sn, ω-Zr (lower in r²SCAN than its usual form) and O₂ molecules."]}, "run_times": {"this_property": ["r²SCAN single point, 2 runs (10 atoms): 7 s (75 k-points, spin-polarised) and 7 s (7×7×7 k-mesh) on 4 vCPUs (AMD EPYC).", "r²SCAN relaxation (10 atoms, 75 k-points, 5 steps): 8 s on 4 vCPUs (AMD EPYC).", "r²SCAN single point with band energies, 3 runs (10 atoms, 75 k-points): from 4 s (bands at 6 k-points) to 9 s (bands at 60 k-points) on 4 vCPUs (AMD EPYC), summing to 20 s.", "The learned potential PET-MAD, first guess at the structure, which DFT may not use (10 atoms): 16 s on 4 vCPUs (AMD EPYC).", "r²SCAN single point, 4 runs (10 atoms): from 6 s to 10 s (both of those: 96 k-points) on 4 vCPUs (Intel Xeon), summing to 31 s.", "r²SCAN relaxation (10 atoms, 75 k-points, 5 steps): 7 s on 4 vCPUs (Intel Xeon).", "r²SCAN relaxation (120 atoms, 2×2×2 k-mesh, 4 steps): 2.1 min on 16 vCPUs (Intel Xeon).", "r²SCAN single point with band energies, 4 runs (10 atoms): from 6 s (75 k-points, bands at 24 k-points) to 8 s (75 k-points, bands at 64 k-points) on 4 vCPUs (Intel Xeon), summing to 26 s.", "r²SCAN single point with band energies (120 atoms, 1 k-point, bands at 11 k-points): 2.1 min on 16 vCPUs (Intel Xeon).", "The learned potential PET-MAD, relaxations of the shaken end members, with the choice of their supercell (120 atoms): 5.2 min on 4 vCPUs (AMD EPYC).", "HSE06 single point with band energies, 4 runs (10 atoms, bands at 4 k-points): from 12 s (75 k-points) to 20 s (12 k-points) on 16 vCPUs (Intel Xeon), summing to 63 s.", "icet and the learned potential PET-MAD, search for a special quasirandom structure, and its relaxation to start DFT from (120 atoms): 3.0 min on 4 vCPUs (AMD EPYC).", "r²SCAN+SOC single point with band energies, 2 runs (10 atoms, 12 k-points, bands at 4 k-points): 12 to 13 s each on 4 vCPUs (Intel Xeon).", "HSE06 single point with unfolded bands (120 atoms, 1 k-point, bands at 4 k-points): 61 min on 16 vCPUs (Intel Xeon).", "Together these used 18 vCPU-hours.", "Its runs, timed or not, include those on its pure end members."]}}